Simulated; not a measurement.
{"formula": "Lu2MgCrO6", "space_group": "P-1", "property": "refractive index and optical absorption", "method": {"name": "r²SCAN+U by independent particles, moved to HSE06's gap, without excitons, local fields, phonons or spin–orbit coupling", "program": "dft", "known_error": "We have no test on magnets, and in our tests on 54 other crystals with direct gaps over 1.2 eV, it missed the refractive index measured below the gap by 3% on average."}, "notes": ["r²SCAN puts lutetium's filled 4f level too high, so it may form the valence top here or mix into it, where a real crystal's doesn't.", "The onsets share the error of HSE06's gap. In our tests on 44 magnetic insulators of 3d metals, HSE06 missed the measured gap, mostly an edge of absorption, by 0.7 eV on average, and was usually too wide.", "The remaining notes are on the crystal's structure and ground state.", "r²SCAN+U can choose the wrong magnetic order, or give one to a crystal that really has none.", "With a U, an order of the d orbitals can distort a crystal far more than it really does."], "caution": "Some of these results are doubtful; see the notes after them.", "structure": {"cell": {"a": 5.295, "b": 5.295, "c": 5.344, "alpha": 91.21, "beta": 119.16, "gamma": 118.74}, "sites": [["Lu", "2i", 0.4981, 0.7163, 0.2482], ["Mg", "1a", 0, 0, 0], ["Cr", "1g", 0, 0.5, 0.5], ["O", "2i", 0.1349, 0.3251, 0.8171], ["O", "2i", 0.1424, 0.3271, 0.3287], ["O", "2i", 0.4672, 0.856, 0.7373]], "relaxed_in": "r²SCAN+U (U = 1 eV on Cr)", "starting_structure": "a calculated one from the Alexandria database"}, "values": {"refractive_index_at_long_wavelengths": 2.14, "electronic_permittivity": 4.6, "refractive_index_at_589_nm": 2.24, "refractive_index_at_589_nm_by_polarisation": {"at 41° from c": 2.08, "at 40° from b": 2.25, "at 47° from a": 2.38}, "birefringence_at_long_wavelengths": 0.191, "birefringence_at_589_nm": 0.295, "abbe_number": null, "onset_of_direct_absorption_at_1_per_μm_eV": 2.71, "onset_above_band_gap_eV": 0.1, "onset_of_direct_absorption_at_10_per_μm_eV": 3.47, "direct_absorption_at_589_nm_per_μm": 0, "efficiency_of_an_ideal_solar_cell_0.5_μm_thick_by_direct_absorption_percent": 8.1}, "ground_state": {"method": "r²SCAN+U", "program": "dft", "energy_above_hull_meV_per_atom": 89, "magnetic_order": "antiferromagnetic", "kind_of_order_is_decided_in_this_method": false}, "notes_on_the_results": {"notes": ["Every transition is moved up by 1.75 eV, which makes the least direct gap 2.71 eV, as in HSE06. The band gap in HSE06 is 2.61 eV, and without phonons nothing is absorbed between the two.", "The transition across r²SCAN+U's least direct gap is forbidden or nearly so: its Kane energy 2|p|²/m is under 0.01 eV. No transition at that point up to 3.0 eV higher has a mean Kane energy of 1 eV.", "Some polarisation reaches 1 per μm at 2.71 eV, and at 3.51 eV all of them do, a spread of 0.80 eV. The first polarisation lies at 33° from a and the last at 43° from c, 75° apart.", "Up to 10 eV, the mean ε₂, smoothed by 0.1 eV, has 5 peaks, of which the lowest in energy and the most prominent are 1.1 at 2.9 eV, 2.8 at 3.8 eV, 1.7 at 5.6 eV and 4.0 at 8.1 eV.", "The mean index rises by 0.1331 from 656 to 486 nm, for an Abbe number of 9.3, which doesn't count, since the crystal absorbs at or near those wavelengths.", "Sunlight (AM1.5G) offers 5.0 mA/cm² above the band gap of 2.61 eV, of which a film 500 nm thick on a mirror, with no reflection at its front, absorbs 3.8 by direct transitions. With only the radiative loss of a perfect absorber with that gap, a film's efficiency would be 8.1%. That is as uncertain as the absorption near the edge.", "The shift exceeds the gap that it corrects, so the strength of the absorption near the edge is uncertain. Where that absorption is strong, the index is uncertain too, even at long wavelengths. In a magnet one shift for all transitions is crude, and those within an ion's own shell, which colour many such crystals, are missing.", "The remaining notes are on the crystal's structure and ground state.", "The crystal's relaxation began in space group C2/m with 10 atoms in the primitive cell, and didn't keep that symmetry.", "The magnetic order is undecided, since the lowest states are too close to rank with confidence.", "The gap depends on the order: in r²SCAN+U and on the same k-points, another state, with a net moment of 2.0 μB per formula unit, has a gap that is 0.34 eV narrower.", "In our tests on oxides of tetravalent or pentavalent Cr, so narrow a gap in r²SCAN with a U was typically a quarter of HSE06's. So it may be several times too narrow, though the only one that we could set against measurement was too wide."]}, "run_times": {"this_property": ["HSE06 single point with band energies (20 atoms, 32 k-points, bands at 3 k-points, spin-polarised): 81 s on 16 vCPUs (Intel Xeon).", "r²SCAN+U single point with independent-particle optics (20 atoms, 192 k-points, 192 bands, k·p interpolation between the k-points, spin-polarised): 1.9 min on 16 vCPUs (Intel Xeon).", "r²SCAN+U single point with independent-particle optics (20 atoms, 192 k-points, 1 k-point for the optics, 55 empty bands, spin-polarised): 69 s on 16 vCPUs (Intel Xeon).", "Together these used 71 vCPU-minutes."]}}